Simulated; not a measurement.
{"formula": "CaY2S4", "space_group": "Pnma", "property": "Bader charges", "method": {"name": "r²SCAN, with Bader's analysis of the density", "program": "our DFT code", "known_error": "In our tests on over 100 crystals, our DFT code's and VASP's mean charges of an element differed by 0.01 e in the median, and by about 0.3 e at most, in perchlorates, where our DFT code's match a calculation with all the electrons."}, "notes": ["Sites are numbered by element in the order of the structure's list, and are given only where an element's atoms differ by 0.05 e or more.", "A Bader charge is not an oxidation state: in a salt it's usually smaller, and in an alloy it also counts how the atoms share the space.", "Our own script averages the atoms' charges, and gives any maximum of the density on a bond between two like atoms of a non-metal or metalloid to those atoms.", "The remaining notes are on the crystal's structure and ground state.", "A crystal with this formula and space group has been made, but this one began from another, predicted structure, and needn't have the same arrangement of atoms.", "The gap in r²SCAN is typically 20 to 30% too narrow, by our tests."], "caution": "The crystal's structure or ground state is in some doubt; see the notes after the results.", "structure": {"cell": {"a": 11.997, "b": 3.927, "c": 14.092}, "sites": [["Ca", "4c", 0.247, 0.25, 0.1633], ["Y", "4c", 0.0626, 0.25, 0.3861], ["Y", "4c", 0.0887, 0.25, 0.9024], ["S", "4c", 0.092, 0.25, 0.5771], ["S", "4c", 0.2972, 0.25, 0.8176], ["S", "4c", 0.3696, 0.25, 0.5363], ["S", "4c", 0.4624, 0.25, 0.2834]], "relaxed_in": "r²SCAN", "starting_structure": "a calculated one from the Alexandria database"}, "values": {"mean_charges_e": {"Ca": 1.57, "Y": 2.04, "S": -1.41}, "charges_of_unlike_sites_e": {"S1": -1.41, "S2": -1.44, "S3": -1.43, "S4": -1.37}, "mean_basin_volumes_Å3": {"Ca": 14.2, "Y": 14.4, "S": 30.8}}, "ground_state": {"method": "r²SCAN", "program": "our DFT code", "energy_above_hull_meV_per_atom": 22, "magnetic_order": "none"}, "notes_on_the_results": {"notes": ["The remaining notes are on the crystal's structure and ground state.", "The crystal lies 22 meV per atom above another structure of this formula, one from the Materials Project in space group Pnma too but with its atoms arranged differently."]}, "run_times": {"this_property": ["Our DFT code, r²SCAN single point with Bader charges (28 atoms, 56 k-points): 19 s on 16 vCPUs (AMD EPYC)."]}}